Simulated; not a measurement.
{"series": "recombinative desorption, as the site's atoms change (reaction: Cl* + H* → HCl(g); crystal: Ge; face: (110); cover of the other sites: H; site: two top atoms that face each other across a trough)", "what_changes": "the site's atoms", "about": "These values are gathered from the members' own records, and the series may have further members that aren't given here. A pair of members is compared in the methods that have both. The methods disagree on it if two put it in opposite orders, each by more than any stated margin, and it's otherwise too close to tell if one is within that margin. Signs are counted likewise. A percentage is null where the mean size is within the margin. Agreement between methods doesn't show that they're right.", "quantities": [{"quantity": "the reaction energy, in eV", "methods_and_checks": [{"for": ["at two top atoms that face each other across a trough (Ge–Cl and Ge–H)"], "about": "Plane-wave PAW DFT on slabs in the DFT code, with no zero-point terms. A learned potential proposed the structures, r²SCAN+rVV10 converged them, and any other method is a single point on those. This sort of step missed our check against measurements. Against 6 measured barriers to the desorption of H₂ from Si, Ge and diamond, and of HCl and HBr from Ge, with zero-point terms added and the lowest of our mechanisms for each, r²SCAN+rVV10 was off by 0.33 eV on average (15% of their mean size), and too high in 4. On the same structures the error was 0.34 eV (15%) in HSE06-D3(BJ), 0.43 eV (19%) in rev-vdW-DF2, 0.49 eV (21%) in RPBE. Of 8 differences over 0.3 eV between those cases, r²SCAN+rVV10 had the right sign in 8, and was off by 0.63 eV (39%) on average. Most of the references rest on desorption peaks with an assumed prefactor, and are uncertain by about 15%. The largest misses, on diamond, are each for one mechanism. RPBE has no dispersion term, so can put a state that dispersion binds, as it does a large adsorbed molecule, far too high. The methods' agreement is therefore also counted without it."}, {"for": ["at two top atoms that face each other across a trough (Ge–Cl and Sn–H)"], "about": "Plane-wave PAW DFT on slabs in the DFT code, with no zero-point terms. A learned potential proposed the structures, r²SCAN+rVV10 converged them, and any other method is a single point on those. This sort of step missed our check against measurements. Against 6 measured barriers to the desorption of H₂ from Si, Ge and diamond, and of HCl and HBr from Ge, with zero-point terms added and the lowest of our mechanisms for each, r²SCAN+rVV10 was off by 0.33 eV on average (15% of their mean size), and too high in 4. On the same structures the error was 0.34 eV (15%) in HSE06-D3(BJ), 0.43 eV (19%) in rev-vdW-DF2, 0.49 eV (21%) in RPBE. Of 8 differences over 0.3 eV between those cases, r²SCAN+rVV10 had the right sign in 8, and was off by 0.63 eV (39%) on average. Most of the references rest on desorption peaks with an assumed prefactor, and are uncertain by about 15%. The largest misses, on diamond, are each for one mechanism. RPBE has no dispersion term, so can put a state that dispersion binds, as it does a large adsorbed molecule, far too high. The methods' agreement is therefore also counted without it. A value “on a cluster” is a hybrid's on the slab, corrected to the named method on a cluster that is cut from it, and so isn't independent of that hybrid's."}], "members": [{"member": "at two top atoms that face each other across a trough (Ge–Cl and Ge–H)", "r²SCAN+rVV10": 2.39, "HSE06-D3(BJ)": 2.46, "rev-vdW-DF2": 2.17, "RPBE": 1.77}, {"member": "at two top atoms that face each other across a trough (Ge–Cl and Sn–H)", "r²SCAN+rVV10": 2.06, "HSE06-D3(BJ)": 2.15, "rev-vdW-DF2": 1.61, "RPBE": 1.24, "ωB97M-V on a cluster": 2.53}], "agreement": {"margin": 0.03, "all methods but RPBE and ωB97M-V on a cluster": {"on_each_member's_sign": {"agree": 2, "disagree": 0}, "on_each_pair's_order": {"agree": 1, "disagree": 0}}, "all methods": {"on_each_member's_sign": {"agree": 2, "disagree": 0}, "on_each_pair's_order": {"agree": 1, "disagree": 0}}, "HSE06-D3(BJ) against r²SCAN+rVV10": {"on_each_member's_sign": {"agree": 2, "disagree": 0}, "on_each_pair's_order": {"agree": 1, "disagree": 0}, "mean_difference": 0.08, "mean_absolute_difference_as_percent_of_the_mean_size": 3.6, "mean_absolute_difference_in_changes_between_members_as_percent_of_their_mean_size": 6.1}, "rev-vdW-DF2 against r²SCAN+rVV10": {"on_each_member's_sign": {"agree": 2, "disagree": 0}, "on_each_pair's_order": {"agree": 1, "disagree": 0}, "mean_difference": -0.335, "mean_absolute_difference_as_percent_of_the_mean_size": 15.1, "mean_absolute_difference_in_changes_between_members_as_percent_of_their_mean_size": 69.7}, "RPBE against r²SCAN+rVV10": {"on_each_member's_sign": {"agree": 2, "disagree": 0}, "on_each_pair's_order": {"agree": 1, "disagree": 0}, "mean_difference": -0.72, "mean_absolute_difference_as_percent_of_the_mean_size": 32.4, "mean_absolute_difference_in_changes_between_members_as_percent_of_their_mean_size": 60.6}}}]}